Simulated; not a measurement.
{"material": "amorphous Si₆Se₉₄", "family": "infrared chalcogenide glasses", "design": {"base": "Se", "second": "Si", "second_percent": 6, "third": null, "third_percent": 0, "fourth": null, "fourth_percent": 0}, "nominal_atomic_percent": {"Se": 94.0, "Si": 6.0}, "method": "One cell of this glass, which learned potentials quenched from the melt and DFT then relaxed. One cell's values scatter about the glass's. The melts were cooled under a load, which was chosen to bring six trial glasses near their measured densities. So fast a quench leaves more disorder than a real glass has, and the composition may really crystallise or unmix. VASP then calculated the cells in r²SCAN+rVV10 at one k-point, without spin. A learned potential proposes how the ions follow a strain or a field, and directions in which it slides are pinned. That can leave one cell's modulus a fifth too high. The moduli are Voigt's averages, an upper bound. Neighbours are counted within 0.4 Å of the sum of their covalent radii but not across four-membered rings, and their means are over the atoms. The mean bond length averages each kind of bond's median. The formation energy is from the elements' crystals and molecules, with no correction. The electrons' responses are plain r²SCAN's. The spectrum is of independent electrons on a finer mesh, with the empty bands raised by HSE06's shift. Tauc's line is fitted where α is 100,000 to 400,000 per cm. The index is at 1550 nm, from that spectrum alone. The index leaves out the defects' absorption, below the Tauc gap or under 0.25 eV in r²SCAN. A nearly gapless cell's index can be a fifth from the others'.", "check_against_measurements": {"summary": "Against measurements on chalcogenide films and glasses, this method's mean error, and its root-mean-square error in a change, were: density 3% low and 4% (32 cases, and 1 with no value); Young's modulus 14% low and 20% (32 cases); index 7% high and 11% (18 cases); dielectric constant κ 4% high and 24% (8 cases, and 2 with no value); Tauc gap 22% low and 29% (27 cases). Over amorphous materials of all sorts, they were 1% high and 2% for 50 bond lengths, and 1% high and 13% for 53 coordination numbers. Between like materials the Tauc gap did no better than predicting no change. There were too few cases to judge dielectric constant κ. No formation energy or thermal conductivity was compared.", "properties": {"density": {"bar": "met", "least_change_taken_as_resolved": "10%"}, "Young's modulus": {"bar": "missed, with an error in a change of 20%, against a bar of 13% and 44% for predicting no change", "least_change_taken_as_resolved": "22%"}, "refractive index": {"bar": "missed, with an error in a change of 11%, against a bar of 3.5% and 22% for predicting no change", "least_change_taken_as_resolved": "13%"}, "mean bond length": {"bar": "missed, with an error in a change of 2.7% among films, against a bar of 2% and 22% for predicting no change", "least_change_taken_as_resolved": "4%"}, "mean coordination number": {"bar": "missed, with an error in a change of 13% (15% among films), against a bar of 10% and 69% for predicting no change", "least_change_taken_as_resolved": "17%"}}, "failed": {"Tauc gap, between like materials": "an error in a change of 29%, against a bar of 9% and 24% for predicting no change"}}, "atoms_in_the_cell": {"Se": 94, "Si": 6}, "density_g_per_cm3": 4.148, "youngs_modulus_gpa": 13.426, "mean_coordination": 2.12, "mean_bond_length_angstrom": 2.341, "formation_energy_ev_per_atom": -0.01, "static_dielectric_constant": 7.609, "refractive_index": 2.555, "tauc_gap_ev": 1.561, "bulk_modulus_gpa": 10.479, "shear_modulus_gpa": 5.218, "electronic_dielectric_constant": 6.437, "hse06_gap_between_levels_at_gamma_ev": 2.046, "failures": [], "structure_from_the_learned_potential": {"cubic_cell_side_angstrom": 14.496, "positions_angstrom": {"Se": [[11.685, 5.112, 6.464], [3.475, 11.099, 13.889], [4.988, 5.01, 5.878], [4.428, 9.88, 5.439], [6.853, 12.47, 6.31], [10.097, 9.958, 6.874], [14.444, 7.257, 1.998], [10.936, 6.346, 10.212], [8.2, 9.128, 3.613], [5.579, 3.729, 9.499], [1.858, 2.64, 1.773], [5.633, 2.631, 3.46], [14.092, 2.953, 13.208], [2.672, 9.334, 3.882], [13.79, 12.529, 1.433], [12.902, 12.251, 12.417], [13.213, 6.164, 10.956], [6.539, 2.429, 12.806], [2.252, 7.049, 11.788], [3.232, 12.184, 1.504], [5.509, 7.742, 10.062], [8.478, 12.546, 1.572], [13.507, 1.792, 8.686], [13.537, 7.889, 7.719], [3.347, 6.504, 6.473], [12.033, 2.9, 5.783], [9.902, 2.421, 2.422], [6.273, 7.1, 13.718], [13.889, 5.616, 7.397], [12.909, 8.725, 13.633], [4.226, 9.122, 2.159], [4.7, 1.075, 6.628], [3.368, 0.735, 10.115], [8.453, 1.169, 5.93], [13.195, 6.41, 13.274], [10.408, 13.099, 4.848], [3.76, 3.721, 4.25], [14.243, 11.752, 3.506], [8.492, 12.1, 12.479], [9.047, 3.088, 10.725], [8.817, 8.745, 1.423], [8.04, 3.23, 6.997], [2.191, 3.297, 7.832], [6.966, 9.236, 14.487], [10.559, 5.893, 2.705], [10.23, 3.383, 0.189], [12.191, 14.415, 1.841], [9.252, 7.802, 7.388], [13.223, 3.903, 2.971], [10.28, 13.033, 8.864], [1.064, 12.628, 8.051], [12.521, 12.29, 8.502], [7.331, 14.059, 2.896], [6.679, 13.305, 13.512], [12.495, 8.757, 2.389], [9.58, 5.6, 0.572], [3.521, 9.863, 7.563], [7.129, 7.076, 4.374], [7.365, 10.856, 9.161], [12.199, 1.976, 12.165], [5.802, 12.862, 4.197], [3.318, 12.088, 8.333], [14.415, 5.841, 3.762], [12.258, 0.071, 4.08], [11.432, 1.435, 7.52], [7.808, 0.835, 13.919], [0.361, 2.325, 3.574], [2.544, 5.506, 8.494], [0.155, 10.027, 10.357], [2.823, 5.886, 0.889], [7.062, 7.94, 6.551], [2.223, 12.462, 12.435], [1.614, 13.012, 4.372], [12.027, 8.454, 4.605], [4.646, 6.803, 2.064], [1.833, 0.827, 0.333], [3.372, 5.476, 13.115], [13.133, 0.526, 10.589], [0.598, 9.627, 14.08], [7.13, 6.692, 11.627], [10.173, 11.639, 3.129], [6.333, 3.895, 1.609], [14.027, 9.103, 5.78], [2.944, 2.534, 11.602], [3.912, 8.693, 11.392], [0.903, 14.171, 6.259], [10.425, 4.375, 9.152], [7.321, 10.369, 11.514], [3.894, 14.334, 0.976], [7.254, 0.257, 9.276], [9.063, 4.281, 3.567], [4.924, 3.004, 14.427], [0.829, 3.479, 11.266], [10.738, 9.823, 10.643]], "Si": [[4.13, 2.218, 8.543], [6.737, 0.124, 7.064], [12.632, 11.087, 10.442], [9.621, 10.859, 8.907], [7.509, 2.542, 9.143], [0.378, 11.103, 12.365]]}}, "structure_relaxed_by_dft": {"cubic_cell_side_angstrom": 14.485, "positions_angstrom": {"Se": [[11.679, 5.104, 6.432], [3.588, 11.139, 13.706], [4.955, 5.087, 5.812], [4.388, 9.965, 5.384], [6.846, 12.477, 6.348], [10.038, 9.89, 6.885], [0.069, 7.343, 2.047], [10.975, 6.38, 10.152], [8.277, 9.133, 3.597], [5.552, 3.732, 9.553], [1.916, 2.589, 1.804], [5.648, 2.619, 3.502], [14.06, 2.871, 13.224], [2.53, 9.258, 4.0], [13.82, 12.585, 1.355], [12.883, 12.187, 12.407], [13.231, 6.148, 10.91], [6.562, 2.42, 12.827], [2.297, 6.852, 11.761], [3.334, 12.054, 1.394], [5.579, 7.631, 10.107], [8.431, 12.557, 1.599], [13.507, 1.797, 8.721], [13.382, 7.912, 7.724], [3.207, 6.504, 6.341], [12.036, 2.88, 5.758], [9.936, 2.499, 2.348], [6.178, 7.136, 13.802], [13.854, 5.654, 7.364], [12.934, 8.687, 13.612], [3.948, 9.049, 2.176], [4.72, 1.121, 6.649], [3.271, 0.717, 10.034], [8.44, 1.196, 5.954], [13.203, 6.383, 13.243], [10.483, 12.947, 4.837], [3.743, 3.691, 4.268], [14.374, 11.815, 3.399], [8.464, 12.073, 12.502], [9.033, 3.144, 10.749], [8.835, 8.832, 1.376], [8.019, 3.257, 7.02], [2.148, 3.368, 7.932], [6.884, 9.286, 0.076], [10.6, 5.972, 2.726], [10.205, 3.548, 0.132], [12.146, 14.385, 1.816], [9.124, 7.768, 7.369], [13.22, 3.929, 2.883], [10.214, 13.025, 8.841], [1.085, 12.499, 7.886], [12.456, 12.305, 8.482], [7.478, 14.114, 2.99], [6.645, 13.29, 13.49], [12.601, 8.872, 2.392], [9.544, 5.72, 0.601], [3.617, 9.818, 7.572], [7.13, 7.111, 4.295], [7.293, 10.851, 9.187], [12.126, 1.936, 12.171], [5.828, 13.004, 4.255], [3.333, 12.024, 8.329], [14.38, 5.863, 3.753], [12.266, 0.047, 4.052], [11.461, 1.441, 7.518], [7.827, 0.794, 13.92], [0.332, 2.352, 3.552], [2.593, 5.599, 8.46], [0.108, 9.991, 10.282], [2.754, 5.751, 0.949], [6.953, 7.981, 6.465], [2.201, 12.458, 12.34], [1.724, 13.147, 4.239], [12.047, 8.526, 4.568], [4.517, 6.744, 2.138], [1.971, 0.76, 0.372], [3.396, 5.343, 13.194], [13.083, 0.493, 10.605], [0.652, 9.564, 13.997], [7.124, 6.633, 11.774], [10.245, 11.605, 3.046], [6.325, 3.866, 1.632], [13.973, 9.195, 5.877], [2.879, 2.39, 11.652], [3.906, 8.543, 11.376], [0.965, 14.146, 6.196], [10.399, 4.396, 9.125], [7.299, 10.332, 11.54], [4.028, 14.263, 1.06], [7.26, 0.284, 9.329], [9.142, 4.301, 3.562], [4.939, 2.852, 0.004], [0.811, 3.45, 11.31], [10.68, 9.827, 10.653]], "Si": [[4.103, 2.264, 8.55], [6.744, 0.149, 7.109], [12.586, 11.077, 10.403], [9.548, 10.847, 8.909], [7.5, 2.566, 9.17], [0.387, 11.056, 12.296]]}}, "run_times": ["melt and quench on a learned NEP in LAMMPS, and an anneal on PET-MAD-S 1.6, 6 runs (100 atoms): 1,078 to 1,423 s each on 4 vCPUs (AMD EPYC).", "r²SCAN+rVV10 relaxation in VASP, 6 runs (100 atoms): 610 to 7,046 s each on 16 vCPUs (AMD EPYC).", "r²SCAN response to a field in VASP, 4 runs (100 atoms): 952 to 2,304 s each on 16 vCPUs (Intel Xeon).", "r²SCAN+rVV10 force constants in VASP, 4 runs (100 atoms): 396 to 721 s each on 16 vCPUs (AMD EPYC, Intel Xeon).", "r²SCAN+rVV10 elastic constants in VASP, 6 runs (100 atoms): 612 to 1,822 s each on 16 vCPUs (AMD EPYC, Intel Xeon).", "HSE06 levels in VASP, 4 runs (100 atoms): 154 to 221 s each on 16 vCPUs (AMD EPYC, Intel Xeon).", "r²SCAN optical spectrum in VASP, 4 runs (100 atoms): 415 to 696 s each on 16 vCPUs (AMD EPYC, Intel Xeon)."]}